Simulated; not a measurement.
{"formula": "Ho3GaO6", "space_group": "Cmc2_1", "property": "electronic permittivity and Born charges", "method": {"name": "HSE06 perturbation theory, with the ions held, on the structure from r²SCAN", "program": "our DFT code", "known_error": "In our tests of HSE06 on 19 crystals without moments, the electronic permittivity was typically 2% from the measured one, and at worst 35% too low, but no tested crystal had 4f in the core."}, "notes": ["The indices and the reflectance, at normal incidence, hold well below the gap and above the vibrations, and the polarisability is by Clausius and Mossotti's relation. A single permittivity is a mean over directions, and the single index and the reflectance follow from the mean electronic permittivity. The principal indices are listed lowest first, and the birefringence is their spread.", "Tensors have x along a and y in the plane of a and b, and a Born tensor is that of the atom at its site's listed position, with a row for each direction of the field. An element's sites are numbered in the structure's order.", "The structure's stability wasn't tested in HSE06.", "The remaining notes are on the crystal's structure and ground state.", "Ho is calculated as trivalent, with its 4f electrons held in the core, so their moment and levels are left out. Its PAW file is pslibrary's, regenerated with an added f projector that was set by agreement with VASP.", "The gap in r²SCAN is usually too narrow, but the 4f levels that are left out, above all Pr's and Tb's, can really lie inside a wide gap, and make the real one narrower still."], "caution": "Some of these results are doubtful; see the notes after them.", "structure": {"cell": {"a": 8.776, "b": 10.999, "c": 5.372}, "sites": [["Ho", "4a", 0, 0.102, 0], ["Ho", "8b", 0.1929, 0.3949, 0.0484], ["Ga", "4a", 0, 0.3067, 0.5787], ["O", "4a", 0, 0.284, 0.2409], ["O", "4a", 0, 0.4614, 0.7228], ["O", "8b", 0.1585, 0.236, 0.7585], ["O", "8b", 0.1604, 0.0169, 0.2749]], "relaxed_in": "r²SCAN", "starting_structure": "a measured one from the Crystallography Open Database"}, "values": {"electronic_permittivity": 3.69, "refractive_index": 1.92, "principal_refractive_indices": [1.906, 1.91, 1.942], "birefringence": 0.036, "reflectance_below_the_gap": 0.099, "electronic_polarisability_Å3_per_formula_unit": 14.6, "electronic_permittivity_tensor": [[3.65, 0, 0], [0, 3.63, 0], [0, 0, 3.77]], "born_charges_e": [{"site": "Ho1", "mean": 3.67, "tensor": [[3.6, 0, 0], [0, 3.63, -0.15], [0, -0.1, 3.78]]}, {"site": "Ho2", "mean": 3.74, "tensor": [[3.82, 0.3, 0.19], [0.21, 3.71, -0.02], [0.11, -0.06, 3.69]]}, {"site": "Ga", "mean": 2.68, "tensor": [[2.46, 0, 0], [0, 2.6, -0.11], [0, -0.02, 2.98]]}, {"site": "O1", "mean": -2.28, "tensor": [[-2.01, 0, 0], [0, -2.18, 0], [0, -0.03, -2.63]]}, {"site": "O2", "mean": -2.21, "tensor": [[-2.19, 0, 0], [0, -2.4, 0.15], [0, 0.21, -2.03]]}, {"site": "O3", "mean": -2.24, "tensor": [[-2.21, 0.25, 0.07], [0.31, -2.4, -0.23], [0.19, -0.23, -2.11]]}, {"site": "O4", "mean": -2.43, "tensor": [[-2.54, -0.07, -0.23], [-0.04, -2.14, -0.13], [-0.13, -0.11, -2.63]]}]}, "ground_state": {"method": "r²SCAN", "program": "our DFT code", "energy_above_hull_meV_per_atom": 0, "magnetic_order_without_4f_moments": "none"}, "notes_on_the_results": {"notes": ["The field's k-mesh was a little too coarse. So HSE06's response is corrected by two thirds of the change that r²SCAN shows from that mesh to a converged one, since HSE06's electronic permittivity changed by about that share in our tests. Uncorrected, the mean electronic permittivity is 3.67."]}, "run_times": {"this_property": ["Our DFT code, HSE06 single point (20 atoms, 12 k-points): 44 s on 16 vCPUs (AMD EPYC).", "Our DFT code, HSE06 DFPT permittivity and Born charges with their ground state (20 atoms, 12 k-points): 7.5 min on 16 vCPUs (AMD EPYC).", "Our DFT code, r²SCAN DFPT permittivity and Born charges with their ground state (20 atoms, 12 k-points): 2.8 min on 4 vCPUs (AMD EPYC).", "Our DFT code, r²SCAN DFPT permittivity and Born charges with their ground state (20 atoms, 48 k-points, 96-point k-mesh for the field's response in a reduced basis): 2.3 min on 16 vCPUs (AMD EPYC).", "Together these used 3.0 vCPU-hours."]}}